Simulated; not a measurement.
{"formula": "KCa4(BO3)3", "space_group": "Ama2", "property": "point defect", "of": {"defect": "K vacancy"}, "method": {"name": "r²SCAN supercell at one k-point, searched from several starting structures in PBEsol, corrected for its size, and set against HSE06's band edges", "program": "VASP 6.6.1, with our DFT code for the band edges and the permittivity, and pydefect 0.10.1 for the correction"}, "notes": ["Charges from +1 to −1 were calculated, in a supercell of 102 atoms whose images lie 10.6 Å apart. There, at one mean-value k-point, away from Γ, VASP relaxed five defect structures with PBEsol, and then, with r²SCAN, the best at each charge that the defect held. A relaxation stops, often at its first step in the second functional, once it is predicted to gain under 4 meV more in the first or 8 meV in the second, and that gain is counted. One that runs out of steps may have up to 50 meV left. The size correction (after Kumagai and Oba) uses a static permittivity of 9 to 25 by axis.", "The remaining notes are on the crystal's structure and ground state.", "The gap in r²SCAN is typically 20 to 30% too narrow, by our tests."], "caution": "Some of these results are doubtful; see the notes after them.", "structure": {"cell": {"a": 10.602, "b": 11.477, "c": 6.508}, "sites": [["K", "4b", 0.25, 0.0812, 0.0005], ["Ca", "4a", 0, 0, 0.469], ["Ca", "4b", 0.25, 0.3468, 0.2413], ["Ca", "8c", 0.0288, 0.2866, 0.6102], ["B", "4a", 0, 0, 0.8963], ["B", "4b", 0.25, 0.1211, 0.4438], ["B", "4b", 0.25, 0.3267, 0.8184], ["O", "4a", 0, 0, 0.1063], ["O", "4b", 0.25, 0.0342, 0.586], ["O", "4b", 0.25, 0.3523, 0.6134], ["O", "8c", 0.0264, 0.3983, 0.2909], ["O", "8c", 0.1376, 0.1657, 0.3636], ["O", "8c", 0.1379, 0.3087, 0.924]], "relaxed_in": "r²SCAN", "starting_structure": "a measured one from the Crystallography Open Database"}, "values": {"host_band_gap_eV": 6.49, "stable_charges": [-1], "further_charges_may_be_stable": true, "transition_levels": [], "formation_energy_with_fermi_level_at_valence_band_top_eV": {"-1": 2.22}, "formation_energy_with_fermi_level_in_mid_gap_eV": -1.02, "growth_for_these_energies": {"favours_the_defect": "most", "chemical_potentials_from_elements_at_0_K_eV": {"K": -2.53}, "in_equilibrium_with": ["O₂ gas at 1000 K and 1 bar", "solid Ca₃(BO₃)₂ from the Materials Project", "solid K₂B₄O₇ from the Materials Project"]}, "opposite_growth": {"chemical_potentials_from_elements_at_0_K_eV": {"K": 0.0}, "in_equilibrium_with": ["elemental K"], "adds_to_formation_energy_eV": 2.53}}, "ground_state": {"method": "r²SCAN", "program": "our DFT code", "energy_above_hull_meV_per_atom": 0, "magnetic_order": "none"}, "notes_on_the_results": {"notes": ["Aligned by the mean electrostatic potential, HSE06's valence-band top lies 0.81 eV below r²SCAN's, and its conduction-band bottom 0.26 eV above r²SCAN's, whose gap is 5.42 eV with the supercell's settings. Unless it is said below, a deep level stays put while those edges move, so its depth changes by that edge's shift.", "It isn't known whether the defect can turn positive.", "At a charge of −1, its 10 nearest O (at first 2.73 to 3.24 Å away) move about 0.05 Å outwards, its 4 nearest B (at first 2.89 to 3.06 Å away) move about 0.05 Å inwards, and its nearest Ca (at first 3.17 Å away) moves about 0.15 Å inwards. At a charge of 0 the defect has the localised hole. 73% of its orbital is on one O, with 17% in all on two more O nearby. The first O's bond to B, of 1.36 Å, lengthens by 0.03 Å, and its 3 bonds to Ca, of 2.36 to 2.43 Å, lengthen by between 0.23 and 0.32 Å. The O moves 0.48 Å relative to those neighbours.", "The following capture's numbers are only for information, and aren't settled, since the energy of one of its two charges isn't. At a charge of 0 the defect can capture an electron from the conduction-band bottom, which frees 5.48 eV. The atoms then move, by 3.0 amu^½ Å in mass-weighted distance, and give 1.56 eV to phonons, so the emission peaks at 3.92 eV. Of that relaxation, 0.47 eV is the correction for the cell's size, mostly for the ions' polarisation beyond it. The motion and its forces are only those within the cell. By the forces that set off that motion, the phonons' mean energy is 78 meV, and so the Huang–Rhys factor is 20. That makes the band 0.82 eV wide at half its height in the cold, and 0.86 eV at 300 K. The two states' parabolas cross 2.5 eV up, which is the classical barrier to capture without light. Any error in HSE06's gap passes into these energies.", "A hole traps itself beside it by 1.01 eV, and in the perfect crystal by 1.16 eV, so the defect hardly binds it, and the energy and levels at a charge of 0 aren't counted.", "These numbers aren't settled, and are only for information. With the Fermi level at the valence-band top, the formation energy came out at 1.21 eV at a charge of 0. A localised carrier's energy is from an orbital of the distorted cell without it, and moves with its band edge from r²SCAN to HSE06. Counted from the valence-band top, the runs put the level (0/−1) at 1.01 eV.", "O₂ is taken as no richer than at 1000 K and 1 bar, and all else is at 0 K. With the Fermi level less than 4.27 eV below the conduction-band bottom its energy is below zero, so it would form until it had pushed the Fermi level back.", "HSE06 often makes so wide a gap too narrow, by a few tenths of an eV or, in the widest, by over 2 eV, so levels may lie further from one edge or both than is given, and one just inside the true gap may be missed. The edges' error also passes into the formation energies of charged states, and of those with a shallow or localised carrier."], "on_the_method": {"known_error": "This sort of defect wasn't checked systematically, but donors' levels deeper than 0.1 eV were 0.4 eV from measured ones on average, and anion vacancies' 0.6 eV; formation energies were 0.5 eV off for Schottky and Frenkel pairs, nearly all in halides, and a like calculation of neutral oxygen vacancies was 0.8 eV off."}}, "run_times": {"this_property": ["Our DFT code, r²SCAN single point (34 atoms, 24 k-points): 20 s on 4 vCPUs (AMD EPYC).", "Our DFT code, HSE06 single point with band energies (34 atoms, 18 k-points, bands at 3 k-points): 2.5 min on 16 vCPUs (AMD EPYC).", "Our DFT code, r²SCAN single point with band energies (34 atoms, 75 k-points, bands at 4 k-points): 12 s on 16 vCPUs (AMD EPYC).", "Our DFT code, r²SCAN DFPT Γ-point phonons, permittivity and Born charges with their ground state (34 atoms, 24 k-points, further k-points of its own for the field's response): 1.7 min on 16 vCPUs (AMD EPYC).", "pydefect, finite-size charge corrections, 13 runs: 2 to 3 s each on 4 vCPUs, summing to 33 s.", "Its runs, timed or not, include those on the perfect crystal, and any on an element, but not those behind its hull of competing phases."]}}